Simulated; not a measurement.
{"material": "amorphous Ti₀.₇Si₀.₃O₂ on monolayer MoS₂", "family": "amorphous insulators on monolayer channels", "design": {"channel": "MoS2", "host": "Ti", "guest": "Si", "share": 0.3, "nitrogen": 0}, "what": "one periodic stack of amorphous Ti₀.₇Si₀.₃O₂ and monolayer MoS₂, with two interfaces", "formula": "Mo12Ti28H8O84S24Si12", "method": "A stack is periodic, with one perfect trigonal prismatic sheet of 12 formula units between the two faces of a film of the insulator. The film was melted and quenched alone by the learned potential PET-MAD, with every mass set to 25 u, and four hydrogens on each face, which extra anions balance (two H₂O in an oxide). Restraints kept it within 21 Å, the anions apart, and each hydrogen on an anion near its face. That potential, with D3's dispersion, laid the sheet on the film and set the stack's height. Then r²SCAN+rVV10 relaxed its atoms for up to about eight steps at Γ, and r²SCAN at one other k-point lined up the sheet and the film's middle by the potentials at their atoms. The insulator's edges are medians over 6 cells of the glass alone, which PET-MAD quenched and r²SCAN relaxed. They are from PBE0 with 1/ε∞ of exact exchange, in one snapshot of PET-MAD's zero-point and 300 K vibrations. The sheet is cut from the 2H crystal, as r²SCAN+rVV10 relaxes that. Its edges are the free sheet's in HSE06, each moved as spin–orbit coupling moves r²SCAN's. The code is our DFT code, but for the crystal, the spin–orbit shifts and the glass's ε∞, which are VASP's.", "check_against_measurements": {"summary": "This method failed its check, against 20 barriers for holes by photoemission on MoS₂ and WS₂ of one or more layers. A change of insulator was 1.31 eV off (root mean square), where 0.5 was allowed and predicting no change gives 1.28. The values were 1.0 eV off, and the worst, one each of TiO₂ and ZnO, 2.5 eV. Three changes of channel on silica were 0.95 eV off, against 0.57. Six conduction edges by internal photoemission were from 0.4 eV too low to 1.4 eV too high. These figures are from before hydrogen was tethered to the anions in the melt. The channel's gap, which the barrier for electrons subtracts, is unchecked, as are the density, the permittivity and the bonds.", "properties": {}}, "caveats": ["The barriers rest on the dipoles of the film's faces, which the potential and the assumed amount of hydrogen set, and the standard errors leave that out. The potential feels no long-range field, and nothing keeps a film unpolarised. So a stack's barriers are for the film's middle, between faces whose own can differ by 2 eV. An insulator that is grown on a sheet may meet it quite differently, and its screening of the sheet's gap isn't included.", "A stack has a gap if r²SCAN gives it over 0.3 eV at its one k-point. The others are averaged in, and the mean is unsound if they are the majority.", "By our own rule, a cell is partly crystallised if its cations' strongest Bragg peak is over half a perfect crystal's. Glassy ones have 0.15 to 0.4 of it, and some lie between.", "The hybrid's gaps of these glasses can miss those of real films by about 2 eV either way. Silica's is 9.9 eV against a measured 8.9 (Afanas'ev and Stesmans, 2000).", "The quick quench leaves defects in some films, such as molecules of water, or silicon with under four anions."], "against_photoemission": "This very pair wasn't compared. In the check's TiO₂ on monolayer MoS₂, the barrier for holes is within 0.1 eV of one group's measured value. In the check's TiO₂ on multilayer MoS₂, the barrier for holes is 2.49 eV above one group's measured value. Those two groups' measurements conflict by about 2.5 eV, once the calculated change with thickness is allowed for. This design may miss by another amount.", "this_stack": {"electron_barrier_ev": 1.215, "hole_barrier_ev": 2.6, "r2scan_gap_at_one_k_point_ev": 2.135}, "mean_of_all_stacks": {"electron_barrier_ev": 1.023, "hole_barrier_ev": 2.79, "percent_with_a_gap": 100.0}, "partly_crystallised": false, "strongest_bragg_peak_of_the_cations": 0.184, "closest_pair_across_without_hydrogen": {"atoms": "S–O", "angstrom": 2.98}, "hydrogens_on_no_anion": 0, "oxygens_with_two_or_more_hydrogens": 1, "silicons_with_under_four_anions": 0, "quench_ps": 14.4, "structure_from_learned_potential": {"lattice_angstrom": [[11.0, 0.0, 0.0], [-5.5, 9.526, 0.0], [0.0, 0.0, 27.535]], "sites_fractional": [["Mo", 0.1705, 0.6717, 0.0558], ["S", 0.8364, 0.3386, 0.9996], ["S", 0.8381, 0.3399, 0.1125], ["Mo", 0.3368, 0.0047, 0.0562], ["S", 0.0036, 0.6715, 0.9994], ["S", 0.0038, 0.6723, 0.1121], ["Mo", 0.1704, 0.1729, 0.0556], ["S", 0.8367, 0.8394, 0.9994], ["S", 0.8369, 0.8395, 0.1122], ["Mo", 0.3373, 0.5065, 0.0554], ["S", 0.0033, 0.1724, 0.9992], ["S", 0.0038, 0.173, 0.1122], ["Mo", 0.5039, 0.8388, 0.056], ["S", 0.1703, 0.5058, 0.9992], ["S", 0.1706, 0.5054, 0.1121], ["Mo", 0.5037, 0.3403, 0.0564], ["S", 0.171, 0.0056, 0.9993], ["S", 0.1696, 0.0052, 0.1118], ["Mo", 0.6703, 0.6727, 0.0558], ["S", 0.3377, 0.3397, 0.9991], ["S", 0.3365, 0.3408, 0.1119], ["Mo", 0.8369, 0.006, 0.0559], ["S", 0.5043, 0.6732, 0.9993], ["S", 0.5035, 0.6723, 0.1122], ["Mo", 0.6714, 0.1724, 0.0566], ["S", 0.3373, 0.8388, 0.9996], ["S", 0.3369, 0.8382, 0.1125], ["Mo", 0.8369, 0.5054, 0.0559], ["S", 0.5045, 0.1731, 0.0012], ["S", 0.5034, 0.1727, 0.1128], ["Mo", 0.003, 0.8383, 0.0556], ["S", 0.6703, 0.506, 0.9997], ["S", 0.671, 0.5071, 0.1125], ["Mo", 0.0037, 0.3391, 0.0556], ["S", 0.6703, 0.0061, 0.9998], ["S", 0.6707, 0.0053, 0.1126], ["Ti", 0.5618, 0.2128, 0.8383], ["O", 0.5165, 0.491, 0.5291], ["O", 0.4872, 0.5008, 0.6438], ["O", 0.7946, 0.0651, 0.6293], ["O", 0.4768, 0.3108, 0.8228], ["Si", 0.0511, 0.9091, 0.2853], ["O", 0.7426, 0.3295, 0.8752], ["O", 0.6539, 0.7334, 0.6906], ["O", 0.9124, 0.0743, 0.4309], ["O", 0.0902, 0.9639, 0.8192], ["Ti", 0.232, 0.7659, 0.334], ["Ti", 0.8667, 0.1745, 0.3865], ["O", 0.4688, 0.1285, 0.8935], ["Si", 0.8843, 0.0888, 0.5799], ["O", 0.471, 0.4932, 0.7496], ["Ti", 0.1543, 0.8499, 0.4429], ["O", 0.1631, 0.6672, 0.6889], ["O", 0.3855, 0.2638, 0.4773], ["Ti", 0.2594, 0.2463, 0.2644], ["Ti", 0.938, 0.6683, 0.5548], ["O", 0.0465, 0.4517, 0.7749], ["O", 0.0049, 0.2137, 0.691], ["Ti", 0.5162, 0.5927, 0.3709], ["O", 0.6497, 0.7404, 0.5956], ["O", 0.434, 0.2774, 0.2859], ["Si", 0.0392, 0.0446, 0.4372], ["O", 0.1092, 0.6485, 0.5816], ["O", 0.1733, 0.348, 0.2794], ["O", 0.8172, 0.3307, 0.405], ["O", 0.7871, 0.9653, 0.5416], ["O", 0.9357, 0.2385, 0.5548], ["Ti", 0.3226, 0.3784, 0.5276], ["O", 0.217, 0.4609, 0.5526], ["O", 0.046, 0.7868, 0.7467], ["O", 0.1358, 0.8258, 0.296], ["O", 0.2132, 0.3484, 0.4681], ["O", 0.0831, 0.0372, 0.4931], ["O", 0.9527, 0.4315, 0.32], ["Ti", 0.1428, 0.0516, 0.5556], ["Ti", 0.4352, 0.1349, 0.4876], ["O", 0.8806, 0.625, 0.6158], ["O", 0.3312, 0.8959, 0.6187], ["Ti", 0.9, 0.4157, 0.8266], ["O", 0.7698, 0.0097, 0.7248], ["O", 0.382, 0.8256, 0.5251], ["Ti", 0.434, 0.7539, 0.4777], ["Si", 0.832, 0.423, 0.3548], ["Ti", 0.0789, 0.6457, 0.7599], ["O", 0.7634, 0.2235, 0.6914], ["O", 0.5923, 0.5245, 0.3272], ["Si", 0.1446, 0.4448, 0.451], ["Ti", 0.6292, 0.5787, 0.4777], ["Ti", 0.7395, 0.3522, 0.721], ["O", 0.0059, 0.3505, 0.8589], ["O", 0.3311, 0.4372, 0.365], ["O", 0.4139, 0.9047, 0.3419], ["O", 0.1453, 0.0758, 0.2931], ["O", 0.8013, 0.7209, 0.525], ["Si", 0.5395, 0.9002, 0.3711], ["O", 0.9109, 0.839, 0.3202], ["Ti", 0.3313, 0.3142, 0.4128], ["Ti", 0.6988, 0.8341, 0.7456], ["O", 0.0844, 0.8682, 0.5753], ["Si", 0.1094, 0.1802, 0.7225], ["O", 0.1539, 0.7425, 0.3948], ["Ti", 0.4449, 0.3876, 0.6962], ["Ti", 0.8631, 0.7399, 0.3762], ["O", 0.9639, 0.5958, 0.8181], ["O", 0.9754, 0.4156, 0.6234], ["O", 0.0125, 0.4242, 0.4838], ["O", 0.8362, 0.822, 0.7792], ["Ti", 0.2452, 0.842, 0.5602], ["O", 0.3161, 0.4739, 0.8365], ["O", 0.0058, 0.8909, 0.2276], ["O", 0.5745, 0.3333, 0.7013], ["Si", 0.7125, 0.798, 0.5431], ["O", 0.2742, 0.2407, 0.5683], ["O", 0.5018, 0.0465, 0.8071], ["Ti", 0.7952, 0.3791, 0.4754], ["Si", 0.5559, 0.6696, 0.6428], ["O", 0.3302, 0.9992, 0.4435], ["O", 0.1725, 0.1448, 0.4039], ["O", 0.2526, 0.7426, 0.7877], ["O", 0.9603, 0.1992, 0.3356], ["O", 0.4425, 0.9101, 0.7147], ["Si", 0.8363, 0.1299, 0.6832], ["Ti", 0.3417, 0.793, 0.6663], ["O", 0.2255, 0.606, 0.3191], ["O", 0.8686, 0.5811, 0.37], ["O", 0.7351, 0.3191, 0.7869], ["O", 0.276, 0.6052, 0.4538], ["O", 0.8711, 0.483, 0.5345], ["O", 0.5021, 0.8755, 0.4293], ["O", 0.1018, 0.7567, 0.4983], ["O", 0.0016, 0.8807, 0.4196], ["Ti", 0.4372, 0.8768, 0.7788], ["Ti", 0.1372, 0.3826, 0.8134], ["Ti", 0.9992, 0.5725, 0.6467], ["O", 0.3235, 0.0397, 0.5399], ["Si", 0.005, 0.8965, 0.769], ["Si", 0.5418, 0.3541, 0.3294], ["O", 0.5939, 0.743, 0.4996], ["O", 0.262, 0.2502, 0.6972], ["O", 0.6836, 0.3453, 0.3261], ["O", 0.2202, 0.1816, 0.2027], ["Ti", 0.1088, 0.409, 0.3288], ["O", 0.4292, 0.7037, 0.6446], ["O", 0.0797, 0.3863, 0.3982], ["O", 0.1225, 0.2399, 0.7774], ["O", 0.4667, 0.2924, 0.3817], ["O", 0.7068, 0.7014, 0.4073], ["O", 0.0136, 0.0645, 0.5927], ["O", 0.5337, 0.7562, 0.3516], ["O", 0.411, 0.4691, 0.2331], ["O", 0.4795, 0.5174, 0.4361], ["O", 0.6329, 0.6087, 0.8415], ["O", 0.8984, 0.5185, 0.7083], ["O", 0.5525, 0.8027, 0.7847], ["Ti", 0.4747, 0.4753, 0.8148], ["O", 0.6888, 0.04, 0.3671], ["O", 0.6339, 0.2211, 0.49], ["Ti", 0.0394, 0.4312, 0.5571], ["O", 0.7277, 0.4921, 0.4601], ["O", 0.0431, 0.013, 0.727], ["H", 0.9644, 0.7977, 0.2146], ["H", 0.3633, 0.5178, 0.244], ["H", 0.1469, 0.0839, 0.2002], ["H", 0.4959, 0.5068, 0.2523], ["H", 0.4469, 0.1751, 0.9187], ["H", 0.7218, 0.6826, 0.829], ["H", 0.7527, 0.312, 0.9088], ["H", 0.1442, 0.9241, 0.8315]]}, "structure_after_r2scan": {"lattice_angstrom": [[11.0, 0.0, 0.0], [-5.5, 9.526, 0.0], [0.0, 0.0, 27.535]], "sites_fractional": [["Mo", 0.1679, 0.6786, 0.0543], ["S", 0.8337, 0.3446, 0.9979], ["S", 0.8354, 0.3457, 0.1113], ["Mo", 0.3338, 0.0112, 0.0548], ["S", 0.0006, 0.6777, 0.9974], ["S", 0.0011, 0.6791, 0.1109], ["Mo", 0.1682, 0.1788, 0.0542], ["S", 0.834, 0.8455, 0.9973], ["S", 0.8349, 0.8455, 0.1108], ["Mo", 0.3346, 0.5122, 0.054], ["S", 0.0015, 0.1788, 0.9975], ["S", 0.0018, 0.1788, 0.111], ["Mo", 0.5013, 0.8456, 0.0544], ["S", 0.1678, 0.5121, 0.9974], ["S", 0.1681, 0.5119, 0.111], ["Mo", 0.5009, 0.3466, 0.0552], ["S", 0.1685, 0.012, 0.9974], ["S", 0.1663, 0.0105, 0.1103], ["Mo", 0.6679, 0.679, 0.0543], ["S", 0.3354, 0.3456, 0.9975], ["S", 0.3333, 0.3459, 0.111], ["Mo", 0.8348, 0.0123, 0.0542], ["S", 0.5014, 0.6792, 0.9975], ["S", 0.501, 0.6785, 0.111], ["Mo", 0.6682, 0.1785, 0.0551], ["S", 0.3346, 0.8456, 0.9977], ["S", 0.3343, 0.8446, 0.1113], ["Mo", 0.8341, 0.5119, 0.0545], ["S", 0.5013, 0.1801, 0.9998], ["S", 0.5005, 0.1785, 0.1119], ["Mo", 0.0007, 0.8449, 0.0537], ["S", 0.6672, 0.5116, 0.9979], ["S", 0.6684, 0.5133, 0.1115], ["Mo", 0.0015, 0.3453, 0.0542], ["S", 0.6678, 0.0127, 0.9978], ["S", 0.6683, 0.0115, 0.1114], ["Ti", 0.5648, 0.2154, 0.8377], ["O", 0.5152, 0.4909, 0.5286], ["O", 0.4971, 0.5004, 0.6446], ["O", 0.7953, 0.0636, 0.6306], ["O", 0.4799, 0.3138, 0.8213], ["Si", 0.0501, 0.903, 0.2858], ["O", 0.7428, 0.336, 0.876], ["O", 0.657, 0.7405, 0.6896], ["O", 0.9084, 0.0698, 0.432], ["O", 0.0932, 0.9702, 0.8184], ["Ti", 0.2331, 0.7633, 0.3349], ["Ti", 0.875, 0.175, 0.3855], ["O", 0.4736, 0.1266, 0.892], ["Si", 0.8846, 0.0878, 0.5811], ["O", 0.4796, 0.5017, 0.7496], ["Ti", 0.1565, 0.8494, 0.4438], ["O", 0.1629, 0.6661, 0.6899], ["O", 0.3854, 0.2625, 0.4776], ["Ti", 0.2585, 0.2377, 0.2636], ["Ti", 0.9371, 0.6675, 0.5552], ["O", 0.0512, 0.4561, 0.7761], ["O", 0.0078, 0.216, 0.6912], ["Ti", 0.5146, 0.5892, 0.3705], ["O", 0.6433, 0.7389, 0.5945], ["O", 0.4337, 0.2713, 0.2854], ["Si", 0.035, 0.0395, 0.4385], ["O", 0.1092, 0.6461, 0.5823], ["O", 0.1794, 0.3461, 0.2789], ["O", 0.8143, 0.3286, 0.408], ["O", 0.7873, 0.9653, 0.5424], ["O", 0.9359, 0.2379, 0.5562], ["Ti", 0.3213, 0.3787, 0.5291], ["O", 0.2176, 0.4625, 0.5534], ["O", 0.0479, 0.7881, 0.747], ["O", 0.1346, 0.8193, 0.2964], ["O", 0.2134, 0.3475, 0.4696], ["O", 0.0801, 0.0355, 0.4947], ["O", 0.9459, 0.4055, 0.3237], ["Ti", 0.142, 0.0498, 0.5568], ["Ti", 0.4341, 0.1337, 0.4887], ["O", 0.8816, 0.6261, 0.6166], ["O", 0.3341, 0.8905, 0.6183], ["Ti", 0.9026, 0.4205, 0.8289], ["O", 0.7747, 0.0135, 0.727], ["O", 0.3793, 0.8233, 0.5229], ["Ti", 0.434, 0.7521, 0.4763], ["Si", 0.831, 0.4156, 0.3565], ["Ti", 0.0836, 0.6488, 0.7609], ["O", 0.7666, 0.2256, 0.6921], ["O", 0.5865, 0.5186, 0.3266], ["Si", 0.1435, 0.4421, 0.4519], ["Ti", 0.6279, 0.5772, 0.4772], ["Ti", 0.7425, 0.3533, 0.7224], ["O", 0.006, 0.352, 0.8603], ["O", 0.3229, 0.4327, 0.3657], ["O", 0.4156, 0.9025, 0.3416], ["O", 0.1447, 0.0696, 0.2939], ["O", 0.8013, 0.7209, 0.5255], ["Si", 0.5443, 0.9011, 0.3702], ["O", 0.9111, 0.8342, 0.3215], ["Ti", 0.3286, 0.3104, 0.4137], ["Ti", 0.6996, 0.8354, 0.746], ["O", 0.0851, 0.8657, 0.5757], ["Si", 0.1112, 0.1826, 0.7235], ["O", 0.1553, 0.7424, 0.3955], ["Ti", 0.4497, 0.3892, 0.6978], ["Ti", 0.8644, 0.7347, 0.3771], ["O", 0.9697, 0.6013, 0.8196], ["O", 0.9732, 0.4149, 0.6246], ["O", 0.014, 0.4248, 0.4855], ["O", 0.8365, 0.82, 0.7787], ["Ti", 0.2454, 0.8394, 0.5602], ["O", 0.3184, 0.477, 0.8361], ["O", 0.0033, 0.8841, 0.2285], ["O", 0.5745, 0.3293, 0.7042], ["Si", 0.7118, 0.7977, 0.5427], ["O", 0.2751, 0.2391, 0.5689], ["O", 0.5086, 0.054, 0.8037], ["Ti", 0.7946, 0.377, 0.4767], ["Si", 0.5563, 0.668, 0.643], ["O", 0.332, 0.9996, 0.4438], ["O", 0.1702, 0.1405, 0.406], ["O", 0.2582, 0.7469, 0.7875], ["O", 0.977, 0.1877, 0.3381], ["O", 0.4506, 0.908, 0.713], ["Si", 0.8387, 0.1309, 0.6842], ["Ti", 0.3415, 0.7881, 0.6667], ["O", 0.2191, 0.599, 0.3213], ["O", 0.8734, 0.5773, 0.3694], ["O", 0.7423, 0.322, 0.7881], ["O", 0.2754, 0.603, 0.4523], ["O", 0.8726, 0.4819, 0.5362], ["O", 0.505, 0.8757, 0.4284], ["O", 0.1001, 0.7537, 0.4989], ["O", 0.0001, 0.8764, 0.4212], ["Ti", 0.4421, 0.8811, 0.7776], ["Ti", 0.1379, 0.3843, 0.8148], ["Ti", 0.9985, 0.5726, 0.6476], ["O", 0.3224, 0.0373, 0.5409], ["Si", 0.006, 0.8973, 0.7691], ["Si", 0.5395, 0.3491, 0.3294], ["O", 0.5952, 0.7429, 0.4985], ["O", 0.2654, 0.255, 0.6991], ["O", 0.6826, 0.3423, 0.3276], ["O", 0.2158, 0.1709, 0.2023], ["Ti", 0.1175, 0.4017, 0.3305], ["O", 0.4218, 0.6905, 0.6458], ["O", 0.0739, 0.377, 0.4002], ["O", 0.1209, 0.241, 0.7785], ["O", 0.4627, 0.2891, 0.3816], ["O", 0.7051, 0.6949, 0.4067], ["O", 0.0134, 0.0627, 0.594], ["O", 0.5364, 0.755, 0.3514], ["O", 0.4103, 0.4527, 0.2266], ["O", 0.4773, 0.5136, 0.4355], ["O", 0.6347, 0.6111, 0.8426], ["O", 0.8994, 0.5201, 0.7095], ["O", 0.5548, 0.8053, 0.7857], ["Ti", 0.4772, 0.4781, 0.815], ["O", 0.6942, 0.0406, 0.3653], ["O", 0.6326, 0.2212, 0.4919], ["Ti", 0.0387, 0.4316, 0.5582], ["O", 0.7298, 0.4929, 0.4612], ["O", 0.046, 0.0154, 0.7276], ["H", 0.9734, 0.7948, 0.2134], ["H", 0.3644, 0.5064, 0.2332], ["H", 0.1418, 0.0731, 0.2009], ["H", 0.4951, 0.4957, 0.2459], ["H", 0.4638, 0.1666, 0.922], ["H", 0.7235, 0.6843, 0.8296], ["H", 0.7505, 0.3184, 0.9099], ["H", 0.1181, 0.9159, 0.8391]]}, "definitions": "The barrier for holes is the channel's valence edge less the insulator's, and that for electrons is the insulator's conduction edge less the channel's. By our own rule, the glass's valence edge passes over one filled level for every 20 anions, which in oxides usually puts it 0.2 to 0.7 eV under the highest, and with nitrogen can put it further. Its conduction edge passes over up to as many empty levels that are spread over fewer than ten atoms.", "run_times": ["r²SCAN and HSE06 on the channel in our DFT code, 2 runs (3 to 12 atoms): 8 to 30 s each on 16 vCPUs (AMD EPYC, Intel Xeon).", "melt, quench and vibrations of the glass with PET-MAD, 6 runs (108 atoms): 1,566 to 6,342 s each on 4 vCPUs (AMD EPYC, Intel Xeon).", "r²SCAN relaxation of the glass in our DFT code, 6 runs (108 atoms): 240 to 844 s each on 16 vCPUs (AMD EPYC, Intel Xeon).", "levels of the glass in our DFT code, once with HSE06 and twice with dielectric-dependent PBE0, 6 runs (108 atoms): 323 to 597 s each on 16 vCPUs (AMD EPYC, Intel Xeon).", "melt and quench of the film with PET-MAD, 16 runs (132 atoms): 2,001 to 2,601 s each on 4 vCPUs (AMD EPYC).", "relaxation of the sheet on the film with PET-MAD and D3, 16 runs (168 atoms): 571 to 911 s each on 4 vCPUs (AMD EPYC).", "r²SCAN+rVV10 relaxation of the stack in our DFT code, 16 runs (168 atoms): 74 to 304 s each on 16 vCPUs (AMD EPYC, Intel Xeon)."]}